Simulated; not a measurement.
{"formula": "Au7Sn3", "space_group": "C2/m", "property": "Mössbauer parameters", "of": {"nucleus": "119Sn"}, "method": {"name": "r²SCAN", "program": "dft", "known_error": "In our tests its isomer shifts missed 27 measured ones by 0.12 mm/s on average, and its splittings were typically a quarter off, and too large for tin(II)."}, "notes": ["The parameters are for atoms at rest. Velocities are for the γ ray of 23.87 keV. The splitting has the sign of eQVzz, for the excited level's tabulated quadrupole moment Q of −132 mb (Stone, IAEA, INDC(NDS)-0833, 2021). A site's number counts its element's sites in the structure's order.", "The isomer shift is against CaSnO₃ or SnO₂, from the density at the nucleus by a straight line that is fitted to the measured shifts of 27 sites. How well it ranks similar crystals hasn't been tested.", "Spin–orbit coupling is left out, which can move the gradients at and beside Au and Sn. In our tests it moved some heavy elements' by next to nothing, and Bi's in Bi₂Se₃ by over half."], "structure": {"cell": {"a": 19.816, "b": 3.769, "c": 5.578, "beta": 101.43}, "sites": [["Au", "2a", 0, 0, 0], ["Au", "4i", 0.1844, 0, 0.7028], ["Au", "4i", 0.3938, 0, 0.6749], ["Au", "4i", 0.4133, 0, 0.1816], ["Sn", "2c", 0, 0, 0.5], ["Sn", "4i", 0.2068, 0, 0.21]], "relaxed_in": "r²SCAN", "starting_structure": "a calculated one from the Alexandria database"}, "values": {"sites": {"Sn1": {"isomer_shift_mm_per_s": 2.31, "quadrupole_splitting_mm_per_s": 1.27, "Vzz_1e21_V_per_m2": -15.2, "asymmetry": 0.2, "Vzz_axis": "towards a neighbouring Au"}, "Sn2": {"isomer_shift_mm_per_s": 2.46, "quadrupole_splitting_mm_per_s": 0.46, "Vzz_1e21_V_per_m2": -5.4, "asymmetry": 0.46, "Vzz_axis": "towards a neighbouring Au"}}, "mean_isomer_shift_mm_per_s": 2.41}, "ground_state": {"method": "r²SCAN", "program": "dft", "energy_above_hull_meV_per_atom": 50, "magnetic_order": "none"}, "notes_on_the_results": {"notes": ["By Löwdin's projections, Sn1's valence shell holds 1.70 s and 2.79 p electrons, of which the p orbital along the axis of Vzz holds 1.04 electrons, and the two across it 0.87 each on average; Sn2's valence shell holds 1.72 s and 2.59 p electrons, of which the p orbital along the axis of Vzz holds 0.89 electrons, and the two across it 0.85 each on average. These counts move charge from anions to cations, so they compare only between sites with like neighbours, and to about 0.03 electron. In our tests an imbalance of under 0.2 electron followed the gradient poorly. In a few test crystals an s electron was worth about +3.6 mm/s of shift, and a p electron −0.4."]}, "run_times": {"this_property": ["r²SCAN single point with electric field gradients, 2 runs (10 atoms): 20 s (1,080 k-points) and 45 s (2,160 k-points) on 16 vCPUs (Intel Xeon).", "r²SCAN single point (10 atoms, 480 k-points): 18 s on 16 vCPUs (Intel Xeon).", "Together these used 22 vCPU-minutes."]}}